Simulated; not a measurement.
{"formula": "K4Ac3PuO8", "space_group": "R-3m", "property": "Bader charges", "method": {"name": "r²SCAN+U (U = 1 eV on Pu), with Bader's analysis of the density", "program": "our DFT code", "known_error": "In our tests on over 100 crystals, our DFT code's and VASP's mean charges of an element differed by 0.01 e in the median, and by about 0.3 e at most, in perchlorates, where our DFT code's match a calculation with all the electrons."}, "notes": ["A Bader charge is not an oxidation state: in a salt it's usually smaller, and in an alloy it also counts how the atoms share the space.", "Our own script averages the atoms' charges, and gives any maximum of the density on a bond between two like atoms of a non-metal or metalloid to those atoms.", "The values leave out spin–orbit coupling.", "The remaining notes are on the crystal's structure and ground state.", "With spin–orbit coupling a gap in r²SCAN+U is usually too narrow, so it needn't be nearer the real one than the gap without.", "r²SCAN+U can choose the wrong magnetic order, or give one to a crystal that really has none."], "caution": "The crystal's structure or ground state is in some doubt; see the notes after the results.", "values": {"mean_charges_e": {"K": 0.81, "Ac": 2.16, "Pu": 2.03, "O": -1.47}, "mean_basin_volumes_Å3": {"K": 20.4, "Ac": 22.6, "Pu": 19.7, "O": 17.8}}, "structure": {"cell": {"a": 7.588, "c": 18.751}, "sites": [["K", "3a", 0, 0, 0], ["K", "9e", 0.5, 0, 0], ["Ac", "9d", 0.5, 0, 0.5], ["Pu", "3b", 0, 0, 0.5], ["O", "6c", 0, 0, 0.233], ["O", "18h", 0.1607, 0.8393, 0.5649]], "relaxed_in": "r²SCAN+U (U = 1 eV on Pu)", "starting_structure": "a calculated one from the Alexandria database"}, "ground_state": {"method": "r²SCAN+U", "program": "our DFT code", "energy_above_hull_meV_per_atom": 15, "magnetic_order": "ferromagnetic", "kind_of_order_is_decided_in_this_method": false}, "notes_on_the_results": {"notes": ["The remaining notes are on the crystal's structure and ground state.", "The ground state's moments on plutonium are the spins alone, without the orbital moments that spin–orbit coupling brings. The real moments on plutonium, and their order, may be quite different, or they may vanish.", "The magnetic order is undecided, since the lowest states are too close to rank with confidence. The spins lie 7.6 Å or more apart and hardly couple, so they would be paramagnetic at all but the lowest temperatures.", "The gap depends on the order: in r²SCAN+U and on the same k-points, another state, with opposed spins and no net moment, has a gap that is 0.06 eV wider.", "An order of the f orbitals shifts atoms by up to 0.01 Å, which is averaged out in the structure that is given."]}, "run_times": {"this_property": ["Our DFT code, r²SCAN+U single point with Bader charges (16 atoms, 128 k-points, spin-polarised): 66 s on 16 vCPUs (Intel Xeon)."]}}